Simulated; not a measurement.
{"formula": "C8H8FNO2", "space_group": "P2_1/c", "property": "effective masses", "method": {"name": "r²SCAN+rVV10 without spin–orbit coupling or phonons, as the bare bands' conductivity masses, averaged over each edge's carriers at 300 K", "program": "The DFT code and BoltzTraP2 26.3.1"}, "notes": ["A carrier's mass is the harmonic mean over directions.", "The distance to the next band is the least at one k-point, among the states within 0.1 eV of the edge.", "Values are capped at 50 mₑ. A heavier mass is only rough, and the interpolation's noise can make it far too light.", "Coordinates of k are in the reciprocal axes of the conventional cell.", "The remaining notes are on the crystal's structure and ground state.", "In a crystal of molecules, the gap in r²SCAN+rVV10 was typically 35 to 45% narrower than by G₀W₀ in our tests."], "structure": {"cell": {"a": 15.44, "b": 4.785, "c": 9.867, "beta": 95.65}, "sites": [["C", "4e", 0.0809, 0.0809, 0.2026], ["C", "4e", 0.1149, 0.6283, 0.6255], ["C", "4e", 0.1356, 0.2327, 0.2956], ["C", "4e", 0.2036, 0.6774, 0.6433], ["C", "4e", 0.2245, 0.1802, 0.3107], ["C", "4e", 0.2603, 0.5283, 0.7348], ["C", "4e", 0.3564, 0.5858, 0.742], ["C", "4e", 0.3965, 0.1071, 0.14], ["H", "4e", 0.0117, 0.1246, 0.1908], ["H", "4e", 0.0743, 0.7444, 0.0539], ["H", "4e", 0.1098, 0.106, 0.8572], ["H", "4e", 0.2661, 0.1981, 0.8835], ["H", "4e", 0.3682, 0.6984, 0.2134], ["H", "4e", 0.3825, 0.6957, 0.9459], ["H", "4e", 0.3946, 0.1558, 0.4196], ["H", "4e", 0.4677, 0.578, 0.8714], ["O", "4e", 0.3824, 0.0399, 0.0164], ["O", "4e", 0.4366, 0.1818, 0.6868], ["N", "4e", 0.4016, 0.5441, 0.8799], ["F", "4e", 0.2364, 0.6182, 0.0694]], "relaxed_in": "r²SCAN+rVV10", "starting_structure": "a measured one from the Crystallography Open Database"}, "values": {"electron_mass_mₑ": 3.9, "electron_masses_by_direction_mₑ": {"along b": 1.3, "at 2° from the normal to the bc plane": "over 50", "at 2° from c": "over 50"}, "electron_density_of_states_mass_mₑ": 6.6, "effective_density_of_conduction_states_at_300_K_per_cm3": 4.2e+20, "conduction_bottom_at": "zone-boundary point k = (0.5, 0, 0)", "distance_to_the_next_conduction_band_eV": 0.0, "hole_mass_mₑ": 8.6, "hole_masses_by_direction_mₑ": {"along b": 3.3, "at 2° from [10−1]": 34, "at 27° from [101]": "over 50"}, "hole_density_of_states_mass_mₑ": 11, "effective_density_of_valence_states_at_300_K_per_cm3": 9.7e+20, "valence_top_at": "zone-boundary point k = (0, 0.5, 0)", "distance_to_the_next_valence_band_eV": 0.0}, "ground_state": {"method": "r²SCAN+rVV10", "program": "dft", "energy_above_hull_meV_per_atom": 217, "magnetic_order": "none"}, "notes_on_the_results": {"notes": ["Electrons, whose edge lies at the zone-boundary point k = (0.5, 0, 0): 1.32 mₑ along b, 110 at 2° from the normal to the bc plane and 160 at 2° from c, with a harmonic mean of 3.89. Their density-of-states mass, with all bands and valleys, is 6.56 mₑ. At the edge's own wavevector, the next band lies 0.02 eV higher. Among the states within 0.1 eV of the edge, that vertical distance falls to zero.", "Holes, whose edge lies at the zone-boundary point k = (0, 0.5, 0): 3.28 mₑ along b, 33.7 at 2° from [10−1] and 84 at 27° from [101], with a harmonic mean of 8.65. Their density-of-states mass, with all bands and valleys, is 11.4 mₑ. Two bands meet at the edge, to within 5 meV."], "on_the_method": {"known_error": "We have no test on crystals of molecules or on bands as narrow as its electrons' and holes', whose masses depend strongly on the functional, and whose real carriers often hop as small polarons."}}, "run_times": {"this_property": ["r²SCAN+rVV10 single point with band energies, 5 runs (80 atoms, 16 k-points): from 24 s (bands at 25 k-points) to 1.8 min (bands at 255 k-points) on 16 vCPUs (Intel Xeon), summing to 6.0 min.", "BoltzTraP2, band interpolation and Boltzmann transport (80 atoms, 14 bands, 404 irreducible k-points): 5 s on 4 vCPUs (Intel Xeon).", "Together these used 96 vCPU-minutes."]}}